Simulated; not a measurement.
{"formula": "Co2VGa", "space_group": "Fm-3m", "property": "relaxed structure and ground state", "method": {"name": "optB88-vdW", "program": "VASP 6.6.1", "in_general": "The crystal is relaxed with density functional theory in VASP, a plane-wave PAW code, using optB88-vdW, a nonlocal van der Waals functional, with spin. DFT starts from a learned potential's guess (PET-MAD or PET-OMat) where that lies near the starting structure, and from the starting structure too where the guess goes far. A few collinear magnetic orders are tried wherever a moment survives, and the relaxation keeps the starting symmetry unless such an order lowers it. All this is at 0 K, for perfectly ordered crystals, without zero-point energy, spin–orbit coupling or a Hubbard U. VASP gives the energies, forces and stresses, and our own optimiser moves the atoms and the cell, with the stress corrected for the finite cutoff.", "caveats": ["This functional's exchange is a GGA's, which makes a magnetic insulator's gap far too narrow, or closes it. In our test rev-vdW-DF2 gave NiCl₂ 1.0 eV, where HSE06 gave 4.2."]}, "notes": ["This functional's exchange is a GGA's, which makes a magnetic insulator's gap far too narrow, or closes it. In our test rev-vdW-DF2 gave NiCl₂ 1.0 eV, where HSE06 gave 4.2."], "structure": {"cell": {"a": 5.751}, "sites": [["Co", "8c", 0.25, 0.25, 0.25], ["V", "4a", 0, 0, 0], ["Ga", "4b", 0.5, 0.5, 0.5]], "relaxed_in": "optB88-vdW", "starting_structure": "a measured one from the Crystallography Open Database", "before_relaxation": {"space_group": "Fm-3m", "cell": {"a": 5.782}, "sites": [["Co", "8c", 0.25, 0.25, 0.25], ["V", "4a", 0, 0, 0], ["Ga", "4b", 0.5, 0.5, 0.5]]}}, "values": {"volume_Å3_per_atom": 11.89, "density_g_per_cm3": 8.33, "formation_energy_eV_per_atom": -0.287, "band_gap_eV": 0.0, "magnetic_order": "ferromagnetic", "net_spin_moment_μB_per_formula_unit": 2.0, "largest_atomic_spin_moment_μB": 0.92}, "measured": ["Measured at an unlisted temperature: a = 5.782 Å (Dopovidi Akademii Nauk Ukrains'koi RSR, page 1329, 1962; COD 1524871). The relaxed volume is 1.6% smaller."], "notes_on_the_results": {"notes": ["Relaxed Co₂VGa: space group Fm-3m, 4 atoms in the primitive cell, 11.89 Å³ per atom, 8.33 g/cm³", "Neighbours: Co has 4 V at 2.49 Å, 4 Ga at 2.49 Å and 6 Co at 2.88 Å. V has 8 Co at 2.49 Å and 6 Ga at 2.88 Å. Ga has 8 Co at 2.49 Å and 6 V at 2.88 Å.", "Formation energy: −0.287 eV per atom, from ferromagnetic hcp Co (space group P6_3/mmc), bcc V (space group Im-3m) and α-Ga (space group Cmce).", "Magnetism: ferromagnetic, with a net moment of 2.00 μB per formula unit (μ₀M = 0.490 T). The moments within atomic spheres, whose radii are about 0.4 of each atom's shortest bond and so grow with it, are Co 0.92, V 0.22 μB.", "This is the lowest state found from eight collinear starts. On the structure relaxed from parallel spins, rougher runs with fewer k-points give the states these energies in meV per Co, by the share of Co–Co pairs that are opposed: parallel, 0; 1/6 at 2.88 Å, +46; 2/3 at 2.88 Å, +72; half at 2.88 Å, +72. With each relaxed and with the full k-points, the best other state of short period lies 68 meV per Co higher. An order that turns over less often, as with two layers up and two down, or unevenly, as with one spin in four, lies closer to parallel spins, at +46 meV per Co in the rougher runs, but isn't counted as the best other state. The list leaves out further states, from +74 up.", "Band gap (optB88-vdW): none, so it is a metal. The density of states at the Fermi level, averaged over about 0.1 eV, is 0.41 per eV per atom. Its spin polarisation is 99%, in favour of the majority spin. It is a half-metal: the minority spin has a gap of 0.23 eV, with the Fermi level 0.16 eV above the gap's lower edge."]}, "run_times": {"this_calculation": ["VASP, optB88-vdW single point, 9 runs: from 24 s (4 atoms, 5×5×5 k-mesh, spin-polarised, light settings) to 2.1 min (8 atoms, 256 k-points, spin-polarised, light settings) on 16 vCPUs (AMD EPYC), summing to 12 min.", "VASP, optB88-vdW single point (16 atoms, 128 k-points, spin-polarised, light settings): 3.5 min on 32 vCPUs (AMD EPYC).", "The learned potential PET-OMat, finite-difference Hessian to precondition DFT's relaxation, 7 runs: from 9 s to 12 s (both of those: 4 atoms) on 4 vCPUs (AMD EPYC), summing to 74 s.", "VASP, optB88-vdW relaxation, 7 runs: from 75 s (4 atoms, 432 k-points, spin-polarised, 2 steps) to 15 min (8 atoms, 216 k-points, spin-polarised, 10 steps) on 16 vCPUs, summing to 45 min.", "VASP, optB88-vdW single point with band energies (4 atoms, 13×13×13 k-mesh, bands at 113 k-points, spin-polarised): 76 s on 16 vCPUs (AMD EPYC).", "Together these used 18 vCPU-hours."]}}